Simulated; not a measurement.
{"formula": "Ba6AgAu2", "space_group": "Pnnm", "property": "relaxed structure and formation energy", "method": {"name": "r²SCAN", "program": "dft", "known_error": "On alloys and other crystals with few anions or none in our tests, it missed measured formation enthalpies by 0.05 eV per atom and volumes by 1.5% on average. Its competing phases and elements may have used any of our builds. Put on one zero, their energies agreed within 0.13 meV per atom in nine of ten, but about one magnetic run in fifty ended in another state."}, "notes": ["A learned potential took the relaxation's first steps, and DFT finished it. No distortion of lower symmetry was looked for, except any that an order of spins or orbitals brings, so the crystal may be unstable against one.", "The values with spin–orbit coupling rest on a further run, with no atom moved. All the others leave it out.", "The hull is built from a list of measured and predicted phases of these elements, in the same method. Most of those were relaxed by a learned potential and then loosely by DFT, which in a few left the potential's cell as it was.", "In our tests the cohesive energies of 22 transition metals missed by 0.4 eV per atom on average, and a compound carries its elements' errors in proportion.", "The states at the Fermi level are averaged over about 0.1 eV.", "A label such as Ba1 counts that element's sites, in the structure's order.", "The formation energy is relative to bcc Ba, fcc Ag and fcc Au.", "Our list of phases has no other structure of this formula, so none was compared."], "values": {"formation_energy_eV_per_atom": -0.421, "energy_above_hull_meV_per_atom": 19, "cohesive_energy_eV_per_atom": 2.86, "band_gap_eV": 0.0, "states_at_fermi_level_per_eV_per_atom": 0.67, "unenhanced_sommerfeld_coefficient_mJ_per_K2_per_mol_of_atoms": 1.59, "density_g_per_cm3": 4.89, "volume_Å3_per_atom": 49.99, "magnetic_order": "none", "formation_energy_with_spin_orbit_eV_per_atom": -0.419, "band_gap_with_spin_orbit_eV": 0.0, "states_at_fermi_level_with_spin_orbit_per_eV_per_atom": 0.7, "dimensions_of_bonding": 3, "is_polar": false, "nearest_neighbours_Å": {"Ba–Au": 3.29, "Ba–Ag": 3.33}, "neighbours": {"Ba1": "2 Au at 3.29 Å and 1 Ag at 3.33 Å", "Ba2": "2 Au at 3.30 Å and 1 Ag at 3.36 Å", "Ag": "6 Ba (2 at 3.33 and 4 at 3.36 Å) [octahedron, angles 86 to 94°]", "Au": "6 Ba (2 at 3.29 and 4 at 3.30 Å) [octahedron, angles 83 to 94°]"}, "lowest_mixture_of_other_formulas": [{"formula": "Ba3Au", "space_group": "P6_322", "share_of_atoms": 0.444, "formation_energy_eV_per_atom": -0.436, "structure_is_from": "our own calculations"}, {"formula": "Ba2Au", "space_group": "Fd-3m", "share_of_atoms": 0.333, "formation_energy_eV_per_atom": -0.562, "structure_is_from": "Alexandria"}, {"formula": "BaAg", "space_group": "Pnma", "share_of_atoms": 0.222, "formation_energy_eV_per_atom": -0.267, "structure_is_from": "the Materials Project"}], "energy_above_that_mixture_meV_per_atom": 19}, "structure": {"cell": {"a": 7.699, "b": 8.257, "c": 14.154}, "sites": [["Ba", "4g", 0.2287, 0.3423, 0], ["Ba", "8h", 0.2474, 0.826, 0.1676], ["Ag", "2a", 0, 0, 0], ["Au", "4f", 0, 0.5, 0.1737]], "relaxed_in": "r²SCAN", "before_relaxation": {"source": "a calculated one from the Alexandria database", "space_group": "Pnnm", "cell": {"a": 7.677, "b": 8.315, "c": 14.243}, "sites": [["Ba", "4g", 0.2322, 0.3432, 0], ["Ba", "8h", 0.2488, 0.8259, 0.1667], ["Ag", "2a", 0, 0, 0], ["Au", "4f", 0, 0.5, 0.1734]]}}, "notes_on_the_results": {"notes": ["The relaxed crystal is itself among the listed phases, one from Alexandria.", "No lower state came from starting with parallel or opposed spins."]}, "run_times": {"relaxation_and_ground_state": ["The learned potential PET-MAD, first guess at the structure, which DFT may not use (18 atoms): 19 s on 4 vCPUs (AMD EPYC).", "r²SCAN single point, 2 runs (18 atoms): 19 s (48 k-points, light settings) and 2.5 min (18 k-points, spin-polarised) on 4 vCPUs.", "r²SCAN single point, 9 runs (18 atoms, 48 k-points, spin-polarised, light settings): 27 s to 2.5 min each on 16 vCPUs, summing to 8.6 min.", "r²SCAN relaxation, 2 runs (18 atoms): 15 s (108 k-points, 2 steps) and 35 s (48 k-points, 5 steps) on 16 vCPUs.", "r²SCAN single point with band energies (18 atoms, 75 k-points, bands at 86 k-points): 48 s on 16 vCPUs (Intel Xeon).", "r²SCAN single point with density of states (18 atoms, 24 k-points, 192-point k-mesh for the density of states): 21 s on 16 vCPUs (AMD EPYC).", "r²SCAN+SOC single point with density of states (18 atoms, 24 k-points, 192-point k-mesh for the density of states): 54 s on 16 vCPUs (AMD EPYC).", "Together these used 3.3 vCPU-hours."]}}